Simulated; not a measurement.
{"property": "capture of carriers at a defect's level", "host": "wurtzite GaN", "formula": "GaN", "space_group": "P6_3mc", "defect": "Ge on a site of N", "symbol": "Ge_N", "level": "(+5/+4)", "method": "Every value is calculated by DFT, and not measured, in our plane-wave PAW DFT code. Each is under its method's name: the screened hybrid HSE06; DD-r²SCAN, which is r²SCAN with a share of 1/ε∞ = 0.184 of unscreened exact exchange; the middle-range hybrid HISS; or plain r²SCAN, whose gap is too narrow. The cell has 156 sites, on r²SCAN's lattice, with one mean-value k-point and smooth cutoffs centred on 480 eV (HSE06 and HISS) and 510 eV (DD-r²SCAN and r²SCAN). Each charge's start came from a search of many sites, shapes and spins in r²SCAN and HSE06. HSE06 relaxed those starts. To find two states that a downhill path joins, one charge's structure is then given the other charge and relaxed. Each method relaxed both states at those spins, and followed each along the line through the minima, with closed shells kept unpolarised. Lower electronic states were searched for at both minima's structures, and not at the other points. The points take a looser SCF tolerance than the default, which moved a test's energy by under 0.2 meV. Where the carrier leaves its orbital on the defect, the difference of the two curves is extended as a straight line. Levels have Kumagai and Oba's correction (Phys. Rev. B 89, 195205), and count from that method's own band edges. The ions beyond the cell are added, as a second vibration that a point charge displaces, to the relaxation energies, Huang–Rhys factors, light, barriers and cross-sections. Cross-sections follow Alkauskas, Yan and Van de Walle (Phys. Rev. B 90, 075202), on each method's anharmonic curves. All take HSE06's electron–phonon coupling with the bands within 26 meV of the edge, uncorrected for the cell's charge, and a point charge's Sommerfeld factor at HSE06's harmonic mean mass. That analysis is by our own code. There is no spin–orbit coupling, dispersion term, vibrational entropy or narrowing of the gap by vibrations.", "lab_check": {"result": "This kind missed most of the marks that were set before it was compared with measurements. Only its levels passed. The figures are HSE06's, mostly for Si, Ge and GaN, and no gate oxide or silicon nitride was checked.", "levels": "Passed in HSE06 and DD-r²SCAN, and missed in the other two. 55 of 57 were found, and missed by 0.13 eV on average (10% of the gap), and by up to 0.67. DD-r²SCAN's missed by 0.13, HISS's by 0.18 and r²SCAN's by 0.28. Differences within a host missed by 0.14 eV, which is 90% of their mean size, though those over 0.2 eV had the right sign in 93% of pairs. The only three in oxides (Ga₂O₃ and ZnO) were all about 0.4 eV too shallow (34 to 71% of their depth). HSE06's gaps of GaN and AlN are 8% too narrow, and the other hybrids' 5 to 16% too wide. Oxides' gaps may be further off.", "relaxation_energies": "Missed. 20 were too large by 0.17 eV on average (53% of the measured mean), as an offset and not a factor, and the other hybrids' were larger still. In GaN about 0.07 eV of that comes from how the measured ones are defined. Changes within a host were good to 28%, and those over 0.1 eV had the right sign in 96% of pairs. Ten phonon energies were 37% too low, largely as they leave out the ions beyond the cell.", "light": "Missed. All 16 energies were too low, by 0.45 eV on average (17%; DD-r²SCAN's missed by 12% and HISS's by 11%) and by up to 1.3 in ZnO, though changes over 0.2 eV within a host all had the right sign. Ten widths in GaN were within 11% on average, but their order was unreliable.", "cross_sections": "Missed badly. 30 of 44 got a value. The 16 that release under three times their relaxation energy were off by a median factor of 10, and by up to 10⁵. The other 14 were off by a median factor of about 6,000, and by up to 10¹⁰ or more, nearly all too low, as were all 7 at attractive centres.", "barriers": "Missed. The cross-sections' own had a value for only 11, which missed by 0.02 eV on average, or as much as their size. Of the 16 classical barriers on the curves, 8 were under 0.1 eV, and the rest were 0.12 to 2.3 eV. So a high barrier or a small cross-section here doesn't show that the real capture is slow."}, "known_error": "A random sample, of 69 levels of 25 defects, was repeated in HSE06 in a cell about twice as large, at one k-point. In gaps over 2 eV the levels moved by 0.3% of the gap on average, the relaxation energies by 1.5% of their mean and the barriers by 5% of theirs. In narrower gaps those were 1.3%, 7% and 27%, the last mostly in a few cases. Cross-sections typically moved under twofold, but at worst by over 10⁵ (in Ge). By the later, fuller set of those repeats, about one in nine distances between the minima, and one in seven Huang–Rhys factors, moved by 10% or more. Searching 26 crossings in all coordinates changed their barriers by about 20% of their mean, and lowered 5 by over 0.1 eV. In a small cell, VASP's HSE06 repeated 172 sums of the two relaxation energies to 0.3% of their mean in the wider gaps, and to 0.5% in the narrower. In one more it ended in another electronic state, and was 55% higher. A barrier that rests on an extended curve is rough. Searching 47 defects again, with three times the random moves, found a state that was over 0.1 eV lower at 5 of their 154 stable charges (3%), all in oxides.", "definitions": "Q is the mass-weighted distance along the straight line from the higher charge's minimum (x = 0) to the lower's (x = 1). A charge's relaxation energy is its energy at the other's structure above its own minimum. Its phonon energy is from the cell's curvature along Q about that minimum, and its Huang–Rhys factor counts the phonons in its relaxation. A barrier on the curves is the least classical energy at which the two states meet, with the carrier at its band's edge. Tunnelling or a crossing off the line can make a real activation energy far lower, and a repulsive centre's field adds to it. Marcus's is (released − λ)²/4λ, for the mean relaxation energy λ, where the two are within twofold. A capture is inverted if it releases more than the final charge's relaxation energy. Light's energies are vertical ones, between the level and that band's edge. They're given where they lie in the gap and both charges keep the carrier on the defect, and don't show that it glows. A width is at half height, for a Gaussian. It takes one vibration along the line for all those in the cell, and so is narrower than they would give wherever soft and stiff ones both take part. A cross-section is for direct capture by many phonons alone, into one final structure, and is the coefficient over √(3kT/m), with the density-of-states mass. It leaves out capture through excited or hydrogen-like states, other vibrations, Auger capture and light, so a real one can be far larger. The carrier is taken to be in its band, though many oxides trap holes by themselves. A host's atom between the sites, with an empty site beside it, has sometimes just swung aside by about 1 Å, with its bonds whole. A small v is a vacancy.", "notes_with_values_in_HSE06_unless_they_name_another_method": ["Some of these results are doubtful; see the notes after them."], "band_gap_eV": {"HSE06": 3.21, "DD-r²SCAN": 3.69, "HISS": 4.06, "r²SCAN": 2.36}, "level_above_valence_band_eV": {"HSE06": 0.87, "DD-r²SCAN": 1.07, "HISS": 1.33, "r²SCAN": 0.14}, "distance_between_the_minima_u½Å": {"HSE06": 4.92, "DD-r²SCAN": 5.17, "HISS": 5.6, "r²SCAN": 5.29}, "longest_move_of_an_atom_Å": {"HSE06": 0.4, "DD-r²SCAN": 0.41, "HISS": 0.46, "r²SCAN": 0.42}, "part_of_each_relaxation_energy_from_ions_beyond_the_cell_eV": 0.14, "states": [{"charge": 5, "net_spin_μB": 0, "structure_in_HSE06": "One Ga lies between the sites, with 5 N at 1.84 to 2.31 Å, 1 Ge at 2.52 Å and 4 Ga at 2.52 to 2.63 Å. One Ge lies between the sites, with 3 N at 2.01 to 2.03 Å and 2 Ga at 2.52 to 2.70 Å. A 4-fold site of Ga is empty, 1.50 Å from the Ga and 1.12 Å from the Ge. A 4-fold site of N is empty, 3.43 Å from the Ga and 1.40 Å from the Ge. The two empty sites are 1.95 Å apart. Those two atoms are 2.52 Å apart.", "relaxation_energy_eV": {"HSE06": 1.21, "DD-r²SCAN": 1.3, "HISS": 1.46, "r²SCAN": 1.11}, "phonon_energy_meV": {"HSE06": 27, "DD-r²SCAN": 28, "HISS": 30, "r²SCAN": 24}, "Huang_Rhys_factor": {"HSE06": 41.0, "DD-r²SCAN": 43.0, "HISS": 46.0, "r²SCAN": 41.0}}, {"charge": 4, "net_spin_μB": 1, "structure_in_HSE06": "One Ga lies between the sites, with 4 N at 1.85 to 2.40 Å, 1 Ge at 2.45 Å and 4 Ga at 2.54 to 2.67 Å. One Ge lies between the sites, with 2 N at 2.05 Å and 2 Ga at 2.45 to 2.49 Å. A 4-fold site of Ga is empty, 1.41 Å from the Ga and 1.07 Å from the Ge. A 4-fold site of N is empty, 3.33 Å from the Ga and 1.08 Å from the Ge. The two empty sites are 1.95 Å apart. Those two atoms are 2.45 Å apart.", "relaxation_is_a_rough_one_from_an_extended_curve_in": "HSE06 and r²SCAN", "relaxation_energy_eV": {"HSE06": 1.53, "DD-r²SCAN": 1.42, "HISS": 1.57, "r²SCAN": 1.47}, "phonon_energy_meV": {"HSE06": 29, "DD-r²SCAN": 29, "HISS": 31, "r²SCAN": 25}, "Huang_Rhys_factor": {"HSE06": 49.0, "DD-r²SCAN": 46.0, "HISS": 48.0, "r²SCAN": 54.0}}], "electron_capture": {"reaction": "Ge_N(+5) + e⁻ → Ge_N(+4)", "centre": "attractive", "energy_released_eV": {"HSE06": 2.34, "DD-r²SCAN": 2.62, "HISS": 2.73, "r²SCAN": 2.22}, "barrier_rests_on_an_extended_curve_in": "HSE06, DD-r²SCAN, HISS and r²SCAN", "barrier_on_the_curves_eV": {"HSE06": "0.1 to 0.3, by where the extension begins", "DD-r²SCAN": "0.2 to 0.3, by where the extension begins"}, "Marcus's_barrier_eV": {"HSE06": 0.17, "DD-r²SCAN": 0.29, "HISS": 0.24, "r²SCAN": 0.17}, "emitted_light_eV": {"DD-r²SCAN": 1.2, "HISS": 1.15}, "doubts_on_the_cross_section": "The coupling along the line is very weak, as it is where symmetry forbids it, so other vibrations, or a band just past the edge, may carry the capture. An attractive centre often captures much faster through its hydrogen-like states.", "direct_multiphonon_cross_section_at_300_K_cm²": {"HISS": 2e-17, "r²SCAN": 4.7e-17}, "in_HSE06": {"coupling_eV_per_u½Å": 0.0026, "coupling_taken_at": "Ge_N(+4)", "Sommerfeld_factor_at_300_K": 37.0}}, "hole_capture": {"reaction": "Ge_N(+4) + h⁺ → Ge_N(+5)", "centre": "repulsive", "energy_released_eV": {"HSE06": 0.87, "DD-r²SCAN": 1.07, "HISS": 1.33, "r²SCAN": 0.14}, "barrier_on_the_curves_eV": {"HSE06": 0.04, "DD-r²SCAN": 0.02, "HISS": 0.01}, "Marcus's_barrier_eV": {"HSE06": 0.04, "DD-r²SCAN": 0.02, "HISS": 0.01, "r²SCAN": 0.26}, "absorbed_light_that_frees_the_carrier_eV": {"DD-r²SCAN": 2.49, "HISS": 2.9}, "doubts_on_the_cross_section": "The coupling along the line is very weak, as it is where symmetry forbids it, so other vibrations, or a band just past the edge, may carry the capture. In HSE06 and DD-r²SCAN the curves cross close to the minimum at which the coupling was taken, where a coupling that is linear in the move vanishes, so the cross-section may be off tenfold or more, mostly by being too small. A point charge overstates the repulsion of so heavy or weakly screened a carrier.", "direct_multiphonon_cross_section_at_300_K_cm²": {"HSE06": "under 1e-24", "DD-r²SCAN": "under 1e-24", "r²SCAN": "under 1e-24"}, "in_HSE06": {"coupling_eV_per_u½Å": 0.0014, "coupling_taken_at": "Ge_N(+4)", "Sommerfeld_factor_at_300_K": 4.2e-08}}, "agreement_between_methods": {"the_level_lies": {"in the gap's lower half": "HSE06, DD-r²SCAN, HISS and r²SCAN"}, "the_lower_barrier_on_the_curves_is": {"the hole's": "HISS", "the electron's": "r²SCAN"}, "the_electron's_capture_is": {"inverted": "HSE06, DD-r²SCAN, HISS and r²SCAN"}, "the_hole's_capture_is": {"not inverted": "HSE06, DD-r²SCAN, HISS and r²SCAN"}, "range_of_λ_among_the_hybrids_as_percent_of_its_mean": 11}, "atoms_in_HSE06": {"orbital_that_takes_the_carrier": "By Löwdin's projections at x = 0.5 and one k-point, which can make like atoms differ, it has 36% on Ge1 (mostly p), 14% on N4 (mostly p), 7% on Ga6 (mostly p), 6% on Ga2 (mostly p) and 5% on Ga3 (mostly p), and 5% on the half of the atoms that is furthest from the defect.", "bonds_and_near_distances_that_change_most_Å_from_+5_to_+4": ["N4–Ge1 2.034 → 2.746", "Ga7–N4 2.396 → 1.956", "Ga6–Ge1 2.701 → 2.491", "Ga5–N2 2.155 → 2.325", "Ga4–N1 2.164 → 2.331", "N6–Ga1 2.311 → 2.422"], "columns": "atom | place at x = 0, in Å from the defect's middle | move to x = 1, in Å | moments at x = 0 and 1, in μB | Bader charges likewise", "nearest_atoms": ["Ga1 | 0.00 -1.54 1.01 | -0.01 0.07 -0.08 | 0.00 0.02 | 1.64 1.60", "Ge1 | 0.00 0.23 -0.79 | 0.00 0.27 0.25 | 0.00 0.38 | 1.07 0.62", "N1 | 1.45 -1.11 -0.40 | -0.04 0.13 -0.02 | 0.00 0.01 | -1.67 -1.63", "N2 | -1.45 -1.11 -0.40 | 0.04 0.13 -0.03 | 0.00 0.01 | -1.67 -1.63", "N3 | 0.00 -0.31 2.38 | 0.00 -0.03 0.01 | 0.00 0.04 | -1.68 -1.67", "N4 | 0.00 -0.22 -2.77 | 0.00 -0.12 -0.38 | 0.00 0.12 | -1.69 -1.65", "Ga2 | -1.81 2.61 0.30 | 0.01 0.01 0.03 | 0.00 0.04 | 1.59 1.56", "Ga3 | 1.82 2.61 0.31 | -0.02 0.00 0.02 | 0.00 0.04 | 1.59 1.56", "N5 | -1.51 -2.92 2.07 | -0.02 -0.02 0.01 | 0.00 0.00 | -1.69 -1.68", "N6 | 1.52 -2.92 2.08 | 0.02 -0.02 0.01 | 0.00 0.00 | -1.69 -1.68", "Ga4 | 1.68 -3.20 0.13 | -0.01 -0.03 0.03 | 0.00 0.00 | 1.65 1.63", "Ga5 | -1.68 -3.19 0.12 | 0.01 -0.03 0.03 | 0.00 0.00 | 1.65 1.63", "Ga6 | 0.00 1.69 -3.06 | 0.00 -0.13 0.27 | 0.00 0.11 | 1.64 1.50", "Ga7 | 0.00 -0.30 -5.17 | 0.00 -0.01 0.06 | 0.00 0.02 | 1.66 1.70"]}, "curves_in_HSE06": {"columns": "x | Q in u½Å | the cell's energy in eV above its own minimum, of Ge_N(+5) | of Ge_N(+4). Brackets mark a point that the curve leaves out, as one charge's electrons are changing their state there or before it, and a dash one that wasn't obtained.", "points": ["-0.72 | -3.53 | 2.680 | (4.073)", "-0.58 | -2.87 | 1.465 | (2.839)", "-0.43 | -2.10 | 0.635 | (1.977)", "-0.32 | -1.57 | 0.305 | (1.616)", "0.00 | 0.00 | 0.000 | (1.163)", "0.25 | 1.23 | 0.097 | 0.903", "0.50 | 2.46 | 0.318 | 0.472", "0.75 | 3.69 | 0.629 | 0.134", "1.00 | 4.92 | 1.063 | 0.000", "1.26 | 6.21 | 1.740 | 0.191", "1.46 | 7.17 | 2.459 | 0.632", "1.66 | 8.15 | 3.477 | 1.437", "1.85 | 9.09 | (4.819) | 2.645"]}, "host_crystal": {"primitive_cell_Å": ["3.1839 0.0000 0.0000", "-1.5920 2.7574 0.0000", "0.0000 0.0000 5.1846"], "supercell_matrix": [[3, -1, 1], [-2, -3, 2], [1, -2, -2]], "nearest_image_Å": 12.6, "means_over_directions_in_r²SCAN": {"optical_permittivity": 5.43, "static_permittivity": 9.95, "mean_longitudinal_optical_phonon_meV": 91}, "masses_of_one_band_and_valley_in_HSE06": {"electron": {"density_of_states": 0.2, "harmonic_mean": 0.2}, "hole": {"density_of_states": 1.4, "harmonic_mean": 0.51}}}, "notes_on_the_results": {"notes_with_values_in_HSE06_unless_they_name_another_method": ["In Ge_N(+5), Ge has left its site.", "The search for starts, in HSE06 or r²SCAN, met a state well under its own lowest Ge_N(+5), at this charge or another, in which the host had rearranged further or another defect had formed. That state wasn't taken as a start.", "This Ge_N(+4) lies 0.57 eV above the lowest that was found at that charge, and so is metastable. The level between the two charges' lowest states is at 0.30 eV from the valence band's edge.", "In Ge_N(+4), Ge has left its site.", "Ge_N(+4) is never the lowest charge (a negative U), by at least 0.01 eV: +5 and +2 are equal at 0.29 eV from the valence band's edge.", "In HSE06, DD-r²SCAN, HISS and r²SCAN the charge correction of Ge_N(+5) is large or fits poorly, so the level is less sure.", "In DD-r²SCAN and HISS the carrier changes its orbital on the defect between the minima. The curves keep to one orbital, so barriers beyond that change are less sure."]}, "run_times": ["HSE06 relaxation and search for lower electronic states in our DFT code, 4 runs (156 atoms): 20 to 43 s each on one H100.", "HSE06 in our DFT code: both charges' relaxations, the points of both curves, and the searches for lower electronic states (156 atoms): 166 s on one H100.", "HSE06 relaxation of the perfect supercell, and band edges in the primitive cell, in our DFT code (156 atoms): 19 s on one H200.", "HSE06 electron–phonon couplings with the band edges in our DFT code (156 atoms): 119 s on one H100.", "DD-r²SCAN in our DFT code: both charges' relaxations, the points of both curves, and the searches for lower electronic states (156 atoms): 210 s on one H100.", "DD-r²SCAN relaxation of the perfect supercell, and band edges in the primitive cell, in our DFT code (156 atoms): 17 s on one H200.", "HISS in our DFT code: both charges' relaxations, the points of both curves, and the searches for lower electronic states (156 atoms): 227 s on one H100.", "HISS relaxation of the perfect supercell, and band edges in the primitive cell, in our DFT code (156 atoms): 28 s on one H200.", "r²SCAN in our DFT code: both charges' relaxations, the points of both curves, and the searches for lower electronic states (156 atoms): 858 s on 32 vCPUs (AMD EPYC 9755).", "r²SCAN relaxation of the perfect supercell, and band edges in the primitive cell, in our DFT code (156 atoms): 12 s on one H200."]}